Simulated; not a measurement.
{"formula": "AgPtAuO4", "space_group": "Imma", "property": "orbital make-up of the electronic states", "method": {"name": "r²SCAN, with Löwdin's projections of the states", "program": "our DFT code", "known_error": "In our tests on 61 crystals, our DFT code and VASP agreed within 0.05 eV on a centre and 1 point on a share nine times in ten, but another choice of orbitals often changes a share by 10 to 60% of itself, and typically moves a centre by 0.1 eV, or by 0.3 for an early metal's d and 0.7 for a metal's p."}, "notes": ["Our DFT code projects the states on free atoms' orbitals, made orthogonal by Löwdin's method, and our own script averages over energy, so counts and shares are approximate.", "A shell's centre is the mean energy of the middle 80% of its filled states, over all its element's atoms, and its marks are the means around their 10% and 90% points. Its count includes its share of the bonds, so a formally empty shell has one too.", "What a shell has below the lowest energy that is counted, as in the 2s bands of N, O and F, is left out, so its count can be short.", "Energies are from the Fermi level, and states are counted down to −12 eV. A shell may have gaps between its marks, so its centre is a mean and needn't be a level. Weight in a distant band can pull a mark far out, and the centre too.", "Densities of states are of both spins, and are converged to about 5%, except beside narrow peaks and in dips. Those at the Fermi level are averaged over about 0.1 eV, so beside a steep edge they take in its tail.", "The rest of the states lies in shells that aren't named, such as most elements' outer s, or in no orbital, as between the atoms. Most metals' empty p shells aren't projected on, so their neighbours' counts and shares take in part of that weight.", "These states are calculated without spin–orbit coupling, which would split Au 5d and Pt 5d.", "The remaining notes are on the crystal's structure and ground state.", "r²SCAN puts Cu's and Ag's filled d levels too high, so such a compound's gap is typically 0.8 to 1.5 eV too narrow, and can close."], "structure": {"cell": {"a": 5.964, "b": 6.206, "c": 10.301}, "sites": [["Ag", "4e", 0, 0.25, 0.6565], ["Pt", "4a", 0, 0, 0], ["Au", "4c", 0.25, 0.25, 0.25], ["O", "8h", 0, 0.0398, 0.1932], ["O", "8i", 0.2155, 0.25, 0.9841]], "relaxed_in": "r²SCAN", "starting_structure": "a calculated one from the Alexandria database"}, "values": {"filled_shells": {"Ag 4d": {"electrons_per_atom": 9.8, "centre_eV": -2.51, "lower_mark_eV": -4.3, "upper_mark_eV": -1.3}, "Pt 5d": {"electrons_per_atom": 7.6, "centre_eV": -4.17, "lower_mark_eV": -7.5, "upper_mark_eV": -1.0}, "Au 5d": {"electrons_per_atom": 8.9, "centre_eV": -4.85, "lower_mark_eV": -8.1, "upper_mark_eV": -2.7}, "O 2p": {"electrons_per_atom": 4.9, "centre_eV": -4.65, "lower_mark_eV": -7.9, "upper_mark_eV": -1.1}}, "states_at_the_fermi_level_per_eV_per_atom": 0.29, "mean_states_per_eV_per_atom_in_ranges_from_the_fermi_level": {"−1.5 to 0 eV": 0.58, "−0.3 to 0 eV": 0.3, "0 to 0.3 eV": 0.5, "0 to 1.5 eV": 0.19}, "shares_at_the_fermi_level_percent": {"O 2p": 50, "Au 5d": 22, "Pt 5d": 14, "Ag 4d": 8, "the rest": 6}, "states_at_the_fermi_level_per_eV_per_atom_of_its_element": {"Ag 4d": 0.15, "Pt 5d": 0.27, "Au 5d": 0.45, "O 2p": 0.25}}, "ground_state": {"method": "r²SCAN", "program": "our DFT code", "energy_above_hull_meV_per_atom": 97, "magnetic_order": "none"}, "notes_on_the_results": {"notes": ["Within 1.5 eV of the Fermi level the density of states, per eV and atom and averaged over about 0.1 eV, is highest (1.00) at the lower end of that range. Within 1.5 eV of the Fermi level it is lowest (0.006) at +1.20 eV."]}, "run_times": {"this_property": ["Our DFT code, r²SCAN single point with density of states (14 atoms, 7×7×7 k-mesh, 13×13×13 k-mesh for the density of states): 36 s on 16 vCPUs (AMD EPYC)."]}}